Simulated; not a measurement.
{"formula": "Sr3Al2As4", "space_group": "C2/c", "property": "surface energy and band edges", "of": {"face": "(1 0 1)", "termination": "Al, with As at 0.10 Å beneath it as cut"}, "method": {"name": "r²SCAN+rVV10 on a slab, with HSE06 for the band edges that are marked so", "program": "dft", "known_error": "In our tests on ten faces, ionisation energies were on average 0.4 eV off in HSE06 and 0.8 in r²SCAN, and up to 1.1 and 1.7 too low (MgO), and seven faces' affinities 0.3 and 0.4 eV off on average, and up to 0.9 and 1.2; the surface energy is untested."}, "notes": ["The cut breaks 10.1 Sr–As (3.07 to 3.53 Å) and 2.5 Al–As (2.46 Å) bonds per nm², for the two new faces together.", "The slab is bare and stoichiometric. A learned potential (PET-OMat) chose its cut and starting positions, from which r²SCAN+rVV10 relaxed it, with its middle held. A reconstruction may have been missed.", "The remaining notes are on the crystal's structure and ground state.", "The gap in r²SCAN+rVV10 is typically 20 to 30% too narrow, by our tests."], "structure": {"cell": {"a": 13.5, "b": 10.442, "c": 6.806, "beta": 90.48}, "sites": [["Sr", "4e", 0, 0.0982, 0.25], ["Sr", "8f", 0.1221, 0.3704, 0.5381], ["Al", "8f", 0.205, 0.1234, 0.9189], ["As", "8f", 0.116, 0.3245, 0.0245], ["As", "8f", 0.159, 0.0822, 0.5741]], "relaxed_in": "r²SCAN+rVV10", "starting_structure": "a calculated one from the Materials Project", "slab": {"atoms": 108, "thickness_A": 18.2, "surface_cell": {"a": 10.44, "b": 15.17, "gamma": 90.0}}}, "values": {"surface_energy_J_per_m2": 0.64, "ionisation_energy_eV": 3.83, "electron_affinity_eV": 2.34, "ionisation_energy_hse06_eV": 3.95, "electron_affinity_hse06_eV": 2.17, "gap_at_face_eV": 1.48, "tensile_surface_stress_averaged_over_directions_N_per_m": 0.3, "outer_atoms_move_out_from_slab_middle_A": {"Al": -0.72}}, "ground_state": {"method": "r²SCAN+rVV10", "program": "dft", "energy_above_hull_meV_per_atom": 0, "magnetic_order": "none"}, "run_times": {"this_property": ["The learned potential PET-OMat, first guess at the structure, which DFT may not use (18 atoms): 15 s on 4 vCPUs (AMD EPYC).", "The learned potential PET-OMat, screening and relaxations of candidate slabs, 3 runs (at most 128 atoms): from 57 s (1 face) to 7.9 min (14 faces) on 16 vCPUs (Intel Xeon), summing to 10 min.", "r²SCAN+rVV10 relaxation in a fixed cell, 8 runs (cell with vacuum): from 22 s (36 atoms, 6 k-points, 5 steps) to 2.2 min (108 atoms, 4 k-points, 5 steps) on 16 vCPUs, summing to 8.5 min.", "r²SCAN+rVV10 single point, 2 runs: 3 s (36 atoms, 24 k-points) and 4 s (72 atoms, 4 k-points, cell with vacuum) on one H100 GPU.", "r²SCAN+rVV10 single point, 3 runs (18 atoms): from 14 s (3×3×3 k-mesh) to 20 s (36 k-points) on 4 vCPUs, summing to 50 s.", "r²SCAN+rVV10 single point, 17 runs: from 12 s (36 atoms, 4 k-points, cell with vacuum) to 9.2 min (108 atoms, 28 k-points, cell with vacuum) on 16 vCPUs (AMD EPYC), summing to 28 min.", "r²SCAN+rVV10 single point with band energies, 4 runs (cell with vacuum): from 63 s (54 atoms, 9 k-points, bands at 20 k-points) to 8.4 min (108 atoms, 6 k-points, bands at 17 k-points) on 16 vCPUs (AMD EPYC), summing to 14 min.", "r²SCAN+rVV10 single point with band energies, 2 runs (18 atoms, bands at 1 k-point): 16 s (16 k-points) and 19 s (36 k-points) on 4 vCPUs (AMD EPYC).", "HSE06 single point with band energies (18 atoms, 36 k-points, bands at 2 k-points): 33 s on 32 vCPUs (AMD EPYC).", "HSE06 single point, 2 runs (72 atoms, 2 k-points, cell with vacuum): 15 to 29 min each on 32 vCPUs.", "HSE06 single point, 2 runs (36 atoms, 4 k-points, cell with vacuum): 13 to 17 min each on 16 vCPUs (AMD EPYC).", "Together these used 48 vCPU-hours and 7 s of an H100.", "These runs were for 5 cuts of its faces together."]}}